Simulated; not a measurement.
{"formula": "Nb13In2", "space_group": "P-1", "property": "relaxed structure and formation energy", "method": {"name": "r²SCAN", "program": "dft", "known_error": "On alloys and other crystals with few anions or none in our tests, it missed measured formation enthalpies by 0.05 eV per atom and volumes by 1.5% on average. Its competing phases and elements may have used any of our builds. Put on one zero, their energies agreed within 0.13 meV per atom in nine of ten, but about one magnetic run in fifty ended in another state."}, "notes": ["A learned potential took the relaxation's first steps, and DFT finished it. No distortion of lower symmetry was looked for, except any that an order of spins or orbitals brings, so the crystal may be unstable against one.", "The hull is built from a list of measured and predicted phases of these elements, in the same method. Most of those were relaxed by a learned potential and then loosely by DFT, which in a few left the potential's cell as it was.", "In our tests the cohesive energies of 22 transition metals missed by 0.4 eV per atom on average, and a compound carries its elements' errors in proportion.", "The states at the Fermi level are averaged over about 0.1 eV.", "A label such as Nb1 counts that element's sites, in the structure's order.", "The formation energy is relative to bcc Nb and tetragonal In.", "Our list of phases has no other structure of this formula, so none was compared."], "structure": {"cell": {"a": 7.171, "b": 7.238, "c": 7.27, "alpha": 118.53, "beta": 92.98, "gamma": 117.22}, "sites": [["Nb", "1a", 0, 0, 0], ["Nb", "2i", 0.0702, 0.1991, 0.4542], ["Nb", "2i", 0.1941, 0.5998, 0.4058], ["Nb", "2i", 0.2685, 0.8098, 0.8692], ["Nb", "2i", 0.3409, 0.009, 0.3372], ["Nb", "2i", 0.3987, 0.1778, 0.7807], ["Nb", "2i", 0.4706, 0.4045, 0.2648], ["In", "2i", 0.1405, 0.3973, 0.9274]], "relaxed_in": "r²SCAN", "before_relaxation": {"source": "a guess, made by putting other elements into another crystal's structure, and relaxing or resizing it with learned potentials", "space_group": "P-1", "cell": {"a": 7.239, "b": 7.27, "c": 7.284, "alpha": 118.19, "beta": 93.3, "gamma": 117.83}, "sites": [["Nb", "1a", 0, 0, 0], ["Nb", "2i", 0.069, 0.1981, 0.4559], ["Nb", "2i", 0.1938, 0.5967, 0.4013], ["Nb", "2i", 0.2705, 0.8091, 0.8702], ["Nb", "2i", 0.339, 0.0098, 0.3385], ["Nb", "2i", 0.3998, 0.1806, 0.7837], ["Nb", "2i", 0.4675, 0.4034, 0.262], ["In", "2i", 0.1409, 0.3961, 0.9254]]}}, "values": {"formation_energy_eV_per_atom": -0.024, "energy_above_hull_meV_per_atom": 21, "cohesive_energy_eV_per_atom": 5.92, "band_gap_eV": 0.0, "states_at_fermi_level_per_eV_per_atom": 0.94, "unenhanced_sommerfeld_coefficient_mJ_per_K2_per_mol_of_atoms": 2.21, "density_g_per_cm3": 8.63, "volume_Å3_per_atom": 18.44, "magnetic_order": "none", "dimensions_of_bonding": 3, "is_polar": false, "nearest_neighbours_Å": {"Nb–Nb": 2.72, "Nb–In": 2.89}, "neighbours": {"Nb1": "12 Nb (6 at 2.80 to 2.93 and 6 at 3.33 to 3.38 Å) and 2 In at 2.90 Å", "Nb2, Nb3 and Nb7": "12 Nb at 2.80 to 3.44 Å and 2 In at 2.93 to 3.33 Å", "Nb4 and Nb5": "12 Nb at 2.72 to 3.44 Å and 2 In (1 at 2.95 to 2.98 and 1 at 3.40 to 3.42 Å)", "Nb6": "11 Nb at 2.72 to 3.38 Å and 2 In at 2.89 and 2.94 Å", "In": "13 Nb at 2.89 to 3.42 Å and 1 In at 2.98 Å"}, "lowest_mixture_of_other_formulas": [{"formula": "Nb3In", "space_group": "P4/mmm", "share_of_atoms": 0.533, "formation_energy_eV_per_atom": -0.085, "structure_is_from": "Alexandria"}, {"formula": "Nb", "share_of_atoms": 0.467}], "energy_above_that_mixture_meV_per_atom": 21}, "notes_on_the_results": {"notes": ["The relaxed crystal is itself among the listed phases, one built by analogy with a form of In₂Pb₁₃.", "No lower state came from starting with parallel or opposed spins."]}, "run_times": {"relaxation_and_ground_state": ["The learned potential PET-MAD, first guess at the structure, which DFT may not use (15 atoms): 11 s on 4 vCPUs (AMD EPYC).", "r²SCAN single point, 24 runs (15 atoms): from 9 s (5×5×5 k-mesh, light settings) to 35 s (5×5×5 k-mesh, spin-polarised, light settings) on 16 vCPUs, summing to 8.5 min.", "r²SCAN relaxation (15 atoms, 5×5×5 k-mesh, 6 steps): 27 s on 16 vCPUs (AMD EPYC).", "r²SCAN single point with band energies (15 atoms, 210 k-points, bands at 421 k-points): 36 s on 16 vCPUs (AMD EPYC).", "Together these used 2.6 vCPU-hours."]}}